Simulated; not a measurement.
{"material": "amorphous B₁O₀.₉₁N₀.₃₉ on Si", "family": "amorphous insulators on silicon, germanium and other cubic channels", "design": {"channel": "Si", "host": "B", "guest": null, "share": 0.2, "nitrogen": 0.3}, "what": "one periodic stack of amorphous B₁O₀.₉₁N₀.₃₉ and Si(001), with two interfaces", "formula": "B69N31O73Si88", "method": "A stack is periodic, with two abrupt interfaces on Si(001), and has no native oxide, interlayer, hydrogen or fixed charge. The insulator has just enough extra anions to take the electrons of the faces' cut bonds. The insulator was melted and quenched between the faces by the learned potential PET-MAD, with every mass set to 25 u, under restraints that keep the channel whole, its back bonds free of anions, the anions apart and the film unpolarised. Then r²SCAN relaxed it for up to about eight steps at one k-point, with the channel's inner planes held, and lined up the two sides by the potentials at their atoms. The insulator's edges are medians over 6 cells of the glass alone, which PET-MAD quenched and r²SCAN relaxed. They are from PBE0 with 1/ε∞ of exact exchange, in one snapshot of PET-MAD's zero-point and 300 K vibrations. The channel's edges are HSE06's at r²SCAN's lattice, with the valence edge raised as spin–orbit coupling raises r²SCAN's. The code is our DFT code, but for the channel's lattice and spin–orbit shift and the glass's ε∞, which are VASP's.", "check_against_measurements": {"summary": "This method failed its check, against internal photoemission from one group on 12 channels and photoemission from seven groups on silicon. Between channels, a change in the insulator's conduction edge over the channel's valence edge was 0.68 eV off (root mean square), where 0.5 was allowed and predicting no change gives 0.70. A change of insulator was 0.69 eV off for electrons, against 0.64, and 0.87 for holes, against 0.92. Without silica, both were about twice as far off as predicting no change. Against internal photoemission, the conduction edges of insulators other than silica lay 0.5 eV too low on silicon, on average, and 0.5 eV too high on germanium. Barriers for holes were 0.7 eV too high on average, and Al₂O₃'s and HfO₂'s on silicon 0.9 to 2.3 eV too high. Nine of the alloy channels weren't compared, SiGe among them. The channel's gap, which the barrier for electrons subtracts, is unchecked, as are the density, the permittivity and the bonds.", "properties": {}}, "caveats": ["The potential feels no long-range field, and it sets where the ions near the interface end up, and so the interface's dipole. Melting eight pairs again in r²SCAN moved their mean barriers by up to 0.7 eV, and the standard errors leave that out.", "A stack has a gap if r²SCAN gives it over 0.3 eV at its one k-point. The others are averaged in, and the mean is unsound if they are the majority.", "By our own rule, a cell is partly crystallised if its cations' strongest Bragg peak is over half a perfect crystal's. Glassy ones have 0.15 to 0.4 of it, and some lie between.", "The hybrid's gaps of these glasses can miss those of real films by about 2 eV either way. Silica's is 9.9 eV against a measured 8.9 (Afanas'ev and Stesmans, 2000)."], "this_stack": {"electron_barrier_ev": 2.29, "hole_barrier_ev": 4.699, "r2scan_gap_at_one_k_point_ev": 1.121}, "mean_of_all_stacks": {"electron_barrier_ev": 3.81, "hole_barrier_ev": 3.181, "percent_with_a_gap": 50.0}, "partly_crystallised": false, "strongest_bragg_peak_of_the_cations": 0.135, "mean_atom_of_the_channel_faces": {"bonds_to_insulator_anions": 2.0, "bonds_to_insulator_cations": 0.125, "bonds_along_the_face": 0.0, "share_with_under_four_bonds": 0.0}, "largest_force_left_ev_angstrom": 0.113, "quench_ps": 13.8, "structure_from_learned_potential": {"lattice_angstrom": [[10.88, 0.0, 0.0], [0.0, 10.88, 0.0], [0.0, 0.0, 35.928]], "sites_fractional": [["Si", 0.966, 0.9683, 0.3776], ["Si", 0.267, 0.2678, 0.3741], ["Si", 0.9629, 0.4802, 0.3705], ["Si", 0.2667, 0.7703, 0.3826], ["Si", 0.4731, 0.9853, 0.3807], ["Si", 0.771, 0.2657, 0.3743], ["Si", 0.4741, 0.4834, 0.3804], ["Si", 0.7497, 0.7546, 0.3649], ["Si", 0.1186, 0.3727, 0.3387], ["Si", 0.3729, 0.1213, 0.34], ["Si", 0.1234, 0.87, 0.3434], ["Si", 0.3715, 0.6293, 0.3438], ["Si", 0.6183, 0.3743, 0.342], ["Si", 0.8787, 0.123, 0.3393], ["Si", 0.607, 0.8807, 0.338], ["Si", 0.8662, 0.6183, 0.3322], ["Si", 0.0003, 0.2463, 0.3013], ["Si", 0.2448, 0.9967, 0.3038], ["Si", 0.0024, 0.7497, 0.3022], ["Si", 0.2484, 0.5023, 0.3039], ["Si", 0.4984, 0.2475, 0.303], ["Si", 0.7457, 0.0006, 0.3028], ["Si", 0.493, 0.7465, 0.3024], ["Si", 0.7383, 0.4908, 0.3003], ["Si", 0.125, 0.125, 0.265], ["Si", 0.375, 0.375, 0.265], ["Si", 0.125, 0.625, 0.265], ["Si", 0.375, 0.875, 0.265], ["Si", 0.625, 0.125, 0.265], ["Si", 0.875, 0.375, 0.265], ["Si", 0.625, 0.625, 0.265], ["Si", 0.875, 0.875, 0.265], ["Si", 0.0, 0.0, 0.2271], ["Si", 0.25, 0.25, 0.2271], ["Si", 0.0, 0.5, 0.2271], ["Si", 0.25, 0.75, 0.2271], ["Si", 0.5, 0.0, 0.2271], ["Si", 0.75, 0.25, 0.2271], ["Si", 0.5, 0.5, 0.2271], ["Si", 0.75, 0.75, 0.2271], ["Si", 0.125, 0.375, 0.1893], ["Si", 0.375, 0.125, 0.1893], ["Si", 0.125, 0.875, 0.1893], ["Si", 0.375, 0.625, 0.1893], ["Si", 0.625, 0.375, 0.1893], ["Si", 0.875, 0.125, 0.1893], ["Si", 0.625, 0.875, 0.1893], ["Si", 0.875, 0.625, 0.1893], ["Si", 0.0, 0.25, 0.1514], ["Si", 0.25, 0.0, 0.1514], ["Si", 0.0, 0.75, 0.1514], ["Si", 0.25, 0.5, 0.1514], ["Si", 0.5, 0.25, 0.1514], ["Si", 0.75, 0.0, 0.1514], ["Si", 0.5, 0.75, 0.1514], ["Si", 0.75, 0.5, 0.1514], ["Si", 0.125, 0.125, 0.1136], ["Si", 0.375, 0.375, 0.1136], ["Si", 0.125, 0.625, 0.1136], ["Si", 0.375, 0.875, 0.1136], ["Si", 0.625, 0.125, 0.1136], ["Si", 0.875, 0.375, 0.1136], ["Si", 0.625, 0.625, 0.1136], ["Si", 0.875, 0.875, 0.1136], ["Si", 0.0069, 0.998, 0.0746], ["Si", 0.2519, 0.2443, 0.0751], ["Si", 0.0024, 0.5018, 0.0752], ["Si", 0.2457, 0.7531, 0.0742], ["Si", 0.5081, 0.9963, 0.0749], ["Si", 0.7484, 0.2491, 0.0744], ["Si", 0.5058, 0.498, 0.0759], ["Si", 0.7566, 0.743, 0.0747], ["Si", 0.1202, 0.3672, 0.0389], ["Si", 0.3861, 0.1243, 0.037], ["Si", 0.13, 0.8816, 0.0317], ["Si", 0.3763, 0.6219, 0.0407], ["Si", 0.6302, 0.3806, 0.0347], ["Si", 0.8812, 0.124, 0.0389], ["Si", 0.6325, 0.8649, 0.0371], ["Si", 0.8902, 0.6317, 0.034], ["Si", 0.9855, 0.2603, 0.9973], ["Si", 0.2971, 0.9777, 0.997], ["Si", 0.9873, 0.781, 0.9905], ["Si", 0.261, 0.4828, 0.0057], ["Si", 0.4728, 0.2819, 0.9995], ["Si", 0.7766, 0.9785, 0.0028], ["Si", 0.4857, 0.7539, 0.0013], ["Si", 0.7898, 0.4797, 0.9988], ["O", 0.1275, 0.0407, 0.9183], ["N", 0.1276, 0.086, 0.5818], ["B", 0.4985, 0.6479, 0.5224], ["N", 0.5072, 0.5009, 0.4296], ["B", 0.794, 0.8838, 0.4867], ["O", 0.7306, 0.609, 0.839], ["N", 0.4514, 0.1416, 0.8371], ["B", 0.1585, 0.3513, 0.7333], ["B", 0.5986, 0.197, 0.6732], ["B", 0.7399, 0.34, 0.6424], ["O", 0.3472, 0.8481, 0.587], ["O", 0.3891, 0.6974, 0.6668], ["O", 0.7221, 0.8761, 0.5177], ["B", 0.8034, 0.9135, 0.6219], ["B", 0.6011, 0.1651, 0.4223], ["O", 0.4101, 0.6965, 0.545], ["B", 0.113, 0.7996, 0.5239], ["B", 0.9851, 0.8738, 0.5772], ["O", 0.6947, 0.0643, 0.9737], ["B", 0.4096, 0.1435, 0.877], ["O", 0.0932, 0.4635, 0.8787], ["B", 0.3183, 0.5299, 0.8447], ["B", 0.6094, 0.6013, 0.6559], ["N", 0.0233, 0.5119, 0.6591], ["N", 0.0907, 0.137, 0.648], ["O", 0.0982, 0.0306, 0.4731], ["B", 0.7057, 0.2385, 0.8026], ["B", 0.1622, 0.6447, 0.9465], ["O", 0.5106, 0.2431, 0.9576], ["B", 0.4243, 0.6304, 0.6348], ["B", 0.5216, 0.5971, 0.938], ["O", 0.0839, 0.3737, 0.4246], ["O", 0.6944, 0.2037, 0.9228], ["B", 0.1551, 0.9973, 0.5527], ["B", 0.6308, 0.81, 0.5336], ["B", 0.9385, 0.4229, 0.6556], ["O", 0.5719, 0.7087, 0.4552], ["B", 0.6375, 0.7025, 0.7585], ["O", 0.1685, 0.4676, 0.5223], ["O", 0.6183, 0.6868, 0.5255], ["B", 0.9849, 0.9862, 0.4638], ["O", 0.5864, 0.7844, 0.8513], ["N", 0.1691, 0.5518, 0.7829], ["N", 0.9242, 0.849, 0.7658], ["B", 0.4651, 0.0314, 0.8197], ["O", 0.8257, 0.5574, 0.8978], ["N", 0.0087, 0.3259, 0.8336], ["O", 0.5414, 0.6181, 0.6229], ["B", 0.0842, 0.2208, 0.6789], ["O", 0.3855, 0.858, 0.9895], ["O", 0.2264, 0.9631, 0.6298], ["N", 0.5047, 0.2265, 0.8904], ["N", 0.6261, 0.6097, 0.7298], ["B", 0.3403, 0.9195, 0.6183], ["N", 0.7655, 0.8345, 0.4495], ["O", 0.5366, 0.6892, 0.9632], ["O", 0.227, 0.2168, 0.4159], ["B", 0.1511, 0.3678, 0.8977], ["B", 0.2843, 0.625, 0.6644], ["O", 0.5813, 0.497, 0.6756], ["B", 0.5445, 0.8229, 0.8154], ["O", 0.2594, 0.3912, 0.9156], ["B", 0.5878, 0.4966, 0.7148], ["B", 0.0255, 0.7822, 0.9128], ["O", 0.7559, 0.5456, 0.9597], ["N", 0.8768, 0.8889, 0.9745], ["O", 0.6647, 0.2436, 0.8389], ["O", 0.6239, 0.2387, 0.7745], ["B", 0.1009, 0.5269, 0.6876], ["O", 0.1969, 0.8511, 0.7168], ["O", 0.9713, 0.2891, 0.6641], ["O", 0.2048, 0.5965, 0.691], ["N", 0.8908, 0.8742, 0.5976], ["N", 0.6624, 0.2533, 0.6435], ["B", 0.0884, 0.4999, 0.4297], ["O", 0.3068, 0.036, 0.9552], ["B", 0.8266, 0.5705, 0.8601], ["B", 0.6438, 0.6917, 0.8313], ["B", 0.1557, 0.3799, 0.5499], ["N", 0.0611, 0.7309, 0.9486], ["N", 0.0854, 0.8791, 0.5533], ["B", 0.8203, 0.8294, 0.7497], ["B", 0.1516, 0.0573, 0.6209], ["N", 0.9466, 0.9721, 0.4265], ["O", 0.0221, 0.5656, 0.4043], ["B", 0.5164, 0.596, 0.4587], ["O", 0.9759, 0.2436, 0.5969], ["B", 0.9202, 0.2324, 0.8223], ["N", 0.3642, 0.8882, 0.3995], ["B", 0.5703, 0.2284, 0.9252], ["B", 0.2524, 0.4828, 0.6059], ["N", 0.7113, 0.7932, 0.734], ["O", 0.5599, 0.3935, 0.7339], ["O", 0.9289, 0.8581, 0.9082], ["B", 0.8482, 0.8839, 0.4214], ["B", 0.5241, 0.3789, 0.4398], ["B", 0.2454, 0.4465, 0.7877], ["O", 0.9278, 0.5339, 0.8403], ["B", 0.7312, 0.5608, 0.9231], ["B", 0.282, 0.9193, 0.7091], ["O", 0.687, 0.6914, 0.6682], ["O", 0.9025, 0.9491, 0.4912], ["O", 0.4396, 0.9479, 0.6385], ["N", 0.2361, 0.6363, 0.8438], ["B", 0.8772, 0.9269, 0.9357], ["O", 0.3264, 0.4442, 0.8158], ["O", 0.3892, 0.5046, 0.8743], ["O", 0.6886, 0.6896, 0.4021], ["B", 0.3002, 0.873, 0.435], ["B", 0.0673, 0.2012, 0.5723], ["O", 0.1898, 0.566, 0.9741], ["B", 0.3499, 0.4799, 0.91], ["N", 0.1625, 0.5513, 0.458], ["N", 0.3063, 0.5711, 0.6271], ["O", 0.6372, 0.2034, 0.71], ["B", 0.7408, 0.1026, 0.9404], ["O", 0.2298, 0.6379, 0.9133], ["B", 0.0107, 0.7569, 0.7718], ["B", 0.6838, 0.7003, 0.7064], ["B", 0.18, 0.3051, 0.4389], ["B", 0.1662, 0.6543, 0.8099], ["B", 0.555, 0.2127, 0.8533], ["B", 0.4372, 0.0258, 0.669], ["N", 0.2039, 0.4001, 0.5854], ["B", 0.1882, 0.4545, 0.4857], ["O", 0.0958, 0.7522, 0.8006], ["O", 0.3202, 0.0735, 0.8904], ["N", 0.5421, 0.264, 0.4399], ["O", 0.8231, 0.4274, 0.6399], ["B", 0.6758, 0.7437, 0.4363], ["B", 0.437, 0.8044, 0.5639], ["O", 0.3681, 0.9983, 0.7002], ["O", 0.5438, 0.8663, 0.5558], ["O", 0.5434, 0.0551, 0.4149], ["O", 0.0861, 0.7538, 0.8802], ["B", 0.9997, 0.2158, 0.6321], ["N", 0.5935, 0.7171, 0.7944], ["O", 0.0083, 0.6509, 0.7472], ["N", 0.2292, 0.7583, 0.4307], ["O", 0.825, 0.0329, 0.9222], ["N", 0.0441, 0.195, 0.9613], ["O", 0.2269, 0.3401, 0.4722], ["O", 0.4671, 0.5712, 0.4932], ["O", 0.2348, 0.3485, 0.7622], ["O", 0.6126, 0.5763, 0.9119], ["O", 0.3577, 0.3756, 0.9929], ["B", 0.033, 0.2274, 0.8613], ["N", 0.4834, 0.9273, 0.8039], ["B", 0.0078, 0.4429, 0.851], ["O", 0.0875, 0.4598, 0.7257], ["O", 0.7251, 0.957, 0.6422], ["O", 0.4214, 0.5223, 0.9386], ["B", 0.1772, 0.6856, 0.4611], ["O", 0.0929, 0.2707, 0.5418], ["O", 0.719, 0.1803, 0.4083], ["B", 0.0842, 0.1606, 0.9271], ["O", 0.3014, 0.9515, 0.4646], ["O", 0.8295, 0.2375, 0.7962], ["N", 0.85, 0.858, 0.3825], ["B", 0.2094, 0.9953, 0.4868], ["B", 0.0847, 0.5597, 0.7539], ["O", 0.4922, 0.1343, 0.6663], ["N", 0.0975, 0.2463, 0.8946], ["O", 0.1495, 0.2553, 0.7083], ["B", 0.6088, 0.2777, 0.7388], ["B", 0.1851, 0.6785, 0.8794], ["O", 0.2337, 0.0169, 0.5241], ["O", 0.8819, 0.368, 0.9878], ["O", 0.3626, 0.3817, 0.3819], ["N", 0.1428, 0.7453, 0.4944], ["O", 0.9566, 0.1363, 0.8455], ["B", 0.2513, 0.0482, 0.9219], ["O", 0.8629, 0.3791, 0.3861]]}, "structure_after_r2scan": {"lattice_angstrom": [[10.88, 0.0, 0.0], [0.0, 10.88, 0.0], [0.0, 0.0, 35.928]], "sites_fractional": [["Si", 0.9724, 0.9717, 0.3781], ["Si", 0.2725, 0.2706, 0.375], ["Si", 0.9663, 0.4817, 0.3731], ["Si", 0.2747, 0.7722, 0.3814], ["Si", 0.4817, 0.9914, 0.3799], ["Si", 0.7749, 0.2692, 0.3766], ["Si", 0.4785, 0.4841, 0.3813], ["Si", 0.7564, 0.7584, 0.3665], ["Si", 0.1211, 0.3748, 0.3404], ["Si", 0.3764, 0.1246, 0.34], ["Si", 0.1275, 0.872, 0.3436], ["Si", 0.3766, 0.6288, 0.3437], ["Si", 0.6224, 0.3754, 0.3431], ["Si", 0.8811, 0.1265, 0.3407], ["Si", 0.6133, 0.8819, 0.3387], ["Si", 0.8706, 0.6195, 0.3339], ["Si", 0.0025, 0.249, 0.3019], ["Si", 0.2477, 0.999, 0.3034], ["Si", 0.004, 0.7512, 0.3023], ["Si", 0.2498, 0.5023, 0.304], ["Si", 0.5014, 0.2507, 0.303], ["Si", 0.7496, 0.0031, 0.3029], ["Si", 0.4967, 0.7494, 0.3024], ["Si", 0.7415, 0.4933, 0.301], ["Si", 0.125, 0.125, 0.265], ["Si", 0.375, 0.375, 0.265], ["Si", 0.125, 0.625, 0.265], ["Si", 0.375, 0.875, 0.265], ["Si", 0.625, 0.125, 0.265], ["Si", 0.875, 0.375, 0.265], ["Si", 0.625, 0.625, 0.265], ["Si", 0.875, 0.875, 0.265], ["Si", 0.0, 0.0, 0.2271], ["Si", 0.25, 0.25, 0.2271], ["Si", 0.0, 0.5, 0.2271], ["Si", 0.25, 0.75, 0.2271], ["Si", 0.5, 0.0, 0.2271], ["Si", 0.75, 0.25, 0.2271], ["Si", 0.5, 0.5, 0.2271], ["Si", 0.75, 0.75, 0.2271], ["Si", 0.125, 0.375, 0.1893], ["Si", 0.375, 0.125, 0.1893], ["Si", 0.125, 0.875, 0.1893], ["Si", 0.375, 0.625, 0.1893], ["Si", 0.625, 0.375, 0.1893], ["Si", 0.875, 0.125, 0.1893], ["Si", 0.625, 0.875, 0.1893], ["Si", 0.875, 0.625, 0.1893], ["Si", 0.0, 0.25, 0.1514], ["Si", 0.25, 0.0, 0.1514], ["Si", 0.0, 0.75, 0.1514], ["Si", 0.25, 0.5, 0.1514], ["Si", 0.5, 0.25, 0.1514], ["Si", 0.75, 0.0, 0.1514], ["Si", 0.5, 0.75, 0.1514], ["Si", 0.75, 0.5, 0.1514], ["Si", 0.125, 0.125, 0.1136], ["Si", 0.375, 0.375, 0.1136], ["Si", 0.125, 0.625, 0.1136], ["Si", 0.375, 0.875, 0.1136], ["Si", 0.625, 0.125, 0.1136], ["Si", 0.875, 0.375, 0.1136], ["Si", 0.625, 0.625, 0.1136], ["Si", 0.875, 0.875, 0.1136], ["Si", 0.0038, 0.9999, 0.0756], ["Si", 0.2493, 0.2469, 0.0761], ["Si", 0.9987, 0.5048, 0.076], ["Si", 0.2442, 0.7546, 0.0753], ["Si", 0.5034, 0.9989, 0.0755], ["Si", 0.7458, 0.2502, 0.0758], ["Si", 0.5051, 0.4974, 0.0765], ["Si", 0.7537, 0.7443, 0.0756], ["Si", 0.1177, 0.3712, 0.0409], ["Si", 0.3772, 0.1241, 0.0377], ["Si", 0.1237, 0.8807, 0.0335], ["Si", 0.3748, 0.6234, 0.0427], ["Si", 0.6249, 0.3754, 0.0355], ["Si", 0.8771, 0.1268, 0.0407], ["Si", 0.6268, 0.8658, 0.0389], ["Si", 0.8817, 0.6303, 0.0345], ["Si", 0.9844, 0.2627, 0.0015], ["Si", 0.286, 0.9761, 0.999], ["Si", 0.9773, 0.7829, 0.9939], ["Si", 0.2568, 0.4887, 0.0084], ["Si", 0.4628, 0.2807, 0.001], ["Si", 0.7681, 0.9834, 0.0061], ["Si", 0.4804, 0.7557, 0.0036], ["Si", 0.7824, 0.474, 0.0008], ["O", 0.1064, 0.0407, 0.9198], ["N", 0.172, 0.1028, 0.5792], ["B", 0.5105, 0.6528, 0.5228], ["N", 0.5159, 0.5042, 0.4308], ["B", 0.819, 0.8762, 0.4886], ["O", 0.7517, 0.6775, 0.8529], ["N", 0.4328, 0.1118, 0.8375], ["B", 0.1855, 0.405, 0.727], ["B", 0.6118, 0.1755, 0.6771], ["B", 0.7556, 0.3368, 0.6456], ["O", 0.3718, 0.8782, 0.5839], ["O", 0.42, 0.6695, 0.6764], ["O", 0.7554, 0.8606, 0.5212], ["B", 0.878, 0.93, 0.6347], ["B", 0.6033, 0.1717, 0.4242], ["O", 0.4235, 0.7111, 0.5447], ["B", 0.1417, 0.809, 0.5243], ["B", 0.0324, 0.8907, 0.5807], ["O", 0.682, 0.0665, 0.9773], ["B", 0.3877, 0.1096, 0.8772], ["O", 0.0824, 0.4683, 0.8823], ["B", 0.3094, 0.5412, 0.8472], ["B", 0.6488, 0.6018, 0.6615], ["N", 0.0086, 0.5429, 0.6595], ["N", 0.1417, 0.1797, 0.6426], ["O", 0.1167, 0.0312, 0.4742], ["B", 0.6867, 0.229, 0.807], ["B", 0.1526, 0.6507, 0.9498], ["O", 0.486, 0.2382, 0.9582], ["B", 0.4582, 0.6233, 0.6414], ["B", 0.5113, 0.6021, 0.9394], ["O", 0.0918, 0.3765, 0.428], ["O", 0.6694, 0.1953, 0.9242], ["B", 0.1952, 0.0103, 0.5506], ["B", 0.6551, 0.8038, 0.5348], ["B", 0.9455, 0.4419, 0.651], ["O", 0.5857, 0.7111, 0.4579], ["B", 0.682, 0.7144, 0.7618], ["O", 0.223, 0.4825, 0.5218], ["O", 0.6325, 0.6811, 0.5284], ["B", 0.0051, 0.9831, 0.4642], ["O", 0.5763, 0.8187, 0.8488], ["N", 0.1799, 0.5873, 0.7825], ["N", 0.9502, 0.8967, 0.7655], ["B", 0.4482, 0.0165, 0.8138], ["O", 0.8137, 0.5409, 0.9007], ["N", 0.9886, 0.3311, 0.8396], ["O", 0.5741, 0.6101, 0.63], ["B", 0.1263, 0.2685, 0.6711], ["O", 0.378, 0.8584, 0.9932], ["O", 0.2914, 0.0144, 0.6309], ["N", 0.4779, 0.1951, 0.8918], ["N", 0.6868, 0.6142, 0.7353], ["B", 0.3774, 0.9304, 0.6182], ["N", 0.7814, 0.8342, 0.4519], ["O", 0.5282, 0.6949, 0.9644], ["O", 0.2326, 0.2173, 0.4168], ["B", 0.1366, 0.3726, 0.9024], ["B", 0.3034, 0.6427, 0.6632], ["O", 0.6326, 0.498, 0.6824], ["B", 0.5481, 0.8346, 0.8104], ["O", 0.2424, 0.3978, 0.9216], ["B", 0.6482, 0.4985, 0.7211], ["B", 0.0096, 0.7822, 0.9162], ["O", 0.7336, 0.5313, 0.9618], ["N", 0.8685, 0.8932, 0.9784], ["O", 0.6385, 0.2285, 0.8422], ["O", 0.6126, 0.2175, 0.7768], ["B", 0.0985, 0.5758, 0.6823], ["O", 0.2791, 0.8382, 0.734], ["O", 0.0036, 0.3165, 0.6566], ["O", 0.1959, 0.6543, 0.6803], ["N", 0.9552, 0.8961, 0.607], ["N", 0.6932, 0.2463, 0.6559], ["B", 0.0974, 0.5031, 0.4313], ["O", 0.288, 0.0234, 0.9557], ["B", 0.8277, 0.5891, 0.8658], ["B", 0.66, 0.7324, 0.8355], ["B", 0.1998, 0.3967, 0.5483], ["N", 0.05, 0.7344, 0.9519], ["N", 0.123, 0.8937, 0.5536], ["B", 0.8489, 0.8655, 0.7492], ["B", 0.2067, 0.094, 0.6177], ["N", 0.9607, 0.9737, 0.4277], ["O", 0.0235, 0.567, 0.4077], ["B", 0.5278, 0.5986, 0.4594], ["O", 0.0065, 0.2504, 0.5904], ["B", 0.901, 0.2375, 0.8285], ["N", 0.3746, 0.8896, 0.3977], ["B", 0.544, 0.2122, 0.9264], ["B", 0.2851, 0.5071, 0.6034], ["N", 0.7447, 0.8091, 0.7365], ["O", 0.6315, 0.3965, 0.7416], ["O", 0.91, 0.8545, 0.912], ["B", 0.8602, 0.8862, 0.423], ["B", 0.5283, 0.381, 0.4416], ["B", 0.2579, 0.4833, 0.7856], ["O", 0.9207, 0.5463, 0.8439], ["B", 0.7169, 0.5524, 0.9251], ["B", 0.3701, 0.8938, 0.7235], ["O", 0.7193, 0.6997, 0.6721], ["O", 0.9286, 0.9394, 0.4927], ["O", 0.4619, 0.8949, 0.6437], ["N", 0.2274, 0.6477, 0.8471], ["B", 0.8654, 0.9285, 0.9394], ["O", 0.3303, 0.4697, 0.8153], ["O", 0.3681, 0.5002, 0.8773], ["O", 0.6993, 0.6932, 0.4044], ["B", 0.3136, 0.8764, 0.4329], ["B", 0.107, 0.2138, 0.5676], ["O", 0.1833, 0.5754, 0.978], ["B", 0.3337, 0.4832, 0.9139], ["N", 0.1763, 0.5572, 0.4583], ["N", 0.3371, 0.5928, 0.6265], ["O", 0.5831, 0.199, 0.7134], ["B", 0.7239, 0.1012, 0.9431], ["O", 0.2202, 0.645, 0.9165], ["B", 0.0315, 0.7993, 0.7726], ["B", 0.7271, 0.7099, 0.7099], ["B", 0.192, 0.3092, 0.4395], ["B", 0.1683, 0.6792, 0.8124], ["B", 0.53, 0.1876, 0.8551], ["B", 0.4927, 0.9781, 0.6715], ["N", 0.2339, 0.4188, 0.5859], ["B", 0.2184, 0.464, 0.4843], ["O", 0.0996, 0.7808, 0.8045], ["O", 0.2988, 0.0384, 0.8901], ["N", 0.5435, 0.2653, 0.4445], ["O", 0.8301, 0.4273, 0.6356], ["B", 0.6888, 0.7464, 0.4383], ["B", 0.4574, 0.8191, 0.5619], ["O", 0.4595, 0.957, 0.7079], ["O", 0.5701, 0.87, 0.5555], ["O", 0.5469, 0.0622, 0.4149], ["O", 0.0691, 0.7529, 0.8834], ["B", 0.0392, 0.2405, 0.6255], ["N", 0.6258, 0.7334, 0.796], ["O", 0.0349, 0.702, 0.7449], ["N", 0.2402, 0.7628, 0.43], ["O", 0.8145, 0.0356, 0.9263], ["N", 0.0513, 0.19, 0.9678], ["O", 0.249, 0.3482, 0.4712], ["O", 0.4773, 0.5751, 0.4944], ["O", 0.2565, 0.3948, 0.7569], ["O", 0.6016, 0.5814, 0.9131], ["O", 0.3536, 0.3816, 0.9959], ["B", 0.0141, 0.2332, 0.8672], ["N", 0.4735, 0.9218, 0.793], ["B", 0.9952, 0.4502, 0.8549], ["O", 0.1118, 0.5125, 0.7218], ["O", 0.8121, 0.9661, 0.66], ["O", 0.4106, 0.5277, 0.9409], ["B", 0.1936, 0.6915, 0.4608], ["O", 0.1384, 0.288, 0.5393], ["O", 0.7229, 0.1894, 0.4118], ["B", 0.0738, 0.1618, 0.9319], ["O", 0.3215, 0.9543, 0.4625], ["O", 0.8101, 0.2417, 0.8026], ["N", 0.8563, 0.863, 0.3842], ["B", 0.233, 0.0016, 0.4845], ["B", 0.1084, 0.6075, 0.751], ["O", 0.5523, 0.0788, 0.6601], ["N", 0.0798, 0.2524, 0.9004], ["O", 0.1858, 0.3162, 0.6998], ["B", 0.6118, 0.2718, 0.7427], ["B", 0.1724, 0.6838, 0.8827], ["O", 0.266, 0.0306, 0.5209], ["O", 0.8799, 0.3672, 0.9894], ["O", 0.3661, 0.3841, 0.3861], ["N", 0.17, 0.7515, 0.4953], ["O", 0.9366, 0.142, 0.8519], ["B", 0.2298, 0.0321, 0.9228], ["O", 0.8663, 0.382, 0.3899]]}, "definitions": "The barrier for holes is the channel's valence edge less the insulator's, and that for electrons is the insulator's conduction edge less the channel's. By our own rule, the glass's valence edge passes over one filled level for every 20 anions, which in oxides usually puts it 0.2 to 0.7 eV under the highest, and with nitrogen can put it further. Its conduction edge passes over up to as many empty levels that are spread over fewer than ten atoms.", "run_times": ["r²SCAN and HSE06 on the channel's crystal in our DFT code (8 atoms): 26 s on 16 vCPUs (Intel Xeon).", "melt, quench and vibrations of the glass with PET-MAD, 6 runs (136 atoms): 3,403 to 3,578 s each on 4 vCPUs (AMD EPYC).", "r²SCAN relaxation of the glass in our DFT code, 6 runs (136 atoms): 225 to 454 s each on 16 vCPUs (AMD EPYC).", "levels of the glass in our DFT code, once with HSE06 and twice with dielectric-dependent PBE0, 6 runs (136 atoms): 219 to 426 s each on 16 vCPUs (AMD EPYC, Intel Xeon).", "melt and quench of the insulator on the channel with PET-MAD, 10 runs (261 atoms): 1,593 to 4,394 s each on 16 vCPUs (AMD EPYC).", "r²SCAN relaxation of the stack in our DFT code, 10 runs (261 atoms): 129 to 452 s each on 16 vCPUs (AMD EPYC, Intel Xeon)."]}